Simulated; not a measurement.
{"formula": "Rb2YPuSe4", "space_group": "P2/m", "property": "electric field gradients and quadrupole couplings", "method": {"name": "r²SCAN+rVV10", "program": "dft", "known_error": "In our tests on 74 crystals, none a known magnet or with a U, 83 quadrupole couplings lay typically 10% from the measured ones, but small ones can be far off, and in four salts with nearly degenerate d orbitals Fe's Mössbauer splittings were mostly 1.6 to 3 times too large."}, "notes": ["The gradients are for atoms at rest. Vzz is the tensor's principal value of largest size. A coupling is the size of eQVzz/h, for the isotope's tabulated quadrupole moment Q (Stone, IAEA, INDC(NDS)-0833, 2021). A site's number counts its element's sites in the structure's order.", "Spin–orbit coupling is left out, which can move the gradients at and beside Pu. In our tests it moved some heavy elements' by next to nothing, and Bi's in Bi₂Se₃ by over half.", "The gradients are those of the magnetic state, whose order, uneven filling of the orbitals or slight distortion can give a site a gradient or an asymmetry that the structure's symmetry forbids. Where it makes a site's atoms differ, the largest is given. An NQR line leaves out the hyperfine field of that order, which would split it.", "The remaining notes are on the crystal's structure and ground state.", "A partly filled 5f shell has several states in r²SCAN, and a calculation can end in one that is up to 0.1 eV per atom above the lowest, with another gap and another ranking of the magnetic orders.", "r²SCAN puts the filled 5f levels of plutonium too high and the empty ones too low, so the real gap may be much wider than r²SCAN's.", "r²SCAN+rVV10 can choose the wrong magnetic order, or give one to a crystal that really has none."], "caution": "The crystal's structure or ground state is in some doubt; see the notes after the results.", "structure": {"cell": {"a": 7.361, "b": 4.277, "c": 8.246, "beta": 107.38}, "sites": [["Rb", "1a", 0, 0, 0], ["Rb", "1e", 0.5, 0.5, 0], ["Y", "1f", 0, 0.5, 0.5], ["Pu", "1g", 0.5, 0, 0.5], ["Se", "2m", 0.2282, 0, 0.6981], ["Se", "2n", 0.2623, 0.5, 0.3009]], "relaxed_in": "r²SCAN+rVV10", "starting_structure": "a calculated one from the Alexandria database"}, "values": {"sites": {"Rb1": {"Vzz_1e21_V_per_m2": -5.25, "asymmetry": 0.03, "Vzz_axis": "at 44° to its shortest bond (to Se)", "isotope": "87Rb", "quadrupole_coupling_size_MHz": 17.0, "highest_NQR_line_MHz": 8.48}, "Rb2": {"Vzz_1e21_V_per_m2": -4.77, "asymmetry": 0.0, "Vzz_axis": "at 46° to its shortest bond (to Se)", "isotope": "87Rb", "quadrupole_coupling_size_MHz": 15.4, "highest_NQR_line_MHz": 7.7}, "Y": {"Vzz_1e21_V_per_m2": 1.66, "asymmetry": 0.11}, "Pu": {"Vzz_1e21_V_per_m2": null}, "Se1": {"Vzz_1e21_V_per_m2": 1.09, "asymmetry": 0.75}, "Se2": {"Vzz_1e21_V_per_m2": -2.55, "asymmetry": 0.45}}}, "ground_state": {"method": "r²SCAN+rVV10", "program": "dft", "energy_above_hull_meV_per_atom": 1, "magnetic_order": "ferromagnetic", "kind_of_order_is_decided_in_this_method": false}, "notes_on_the_results": {"notes": ["In 10²¹ V/m², Vzz comes out as +12.1 (asymmetry 0.10) at Pu. That isn't given as a value, since the f shell may be partly filled, and this calculation can't be relied on for which of its orbitals are filled.", "The remaining notes are on the crystal's structure and ground state.", "The ground state's moments on plutonium are the spins alone, without the orbital moments that spin–orbit coupling brings. The real moments on plutonium, and their order, may be quite different, or they may vanish.", "The magnetic order is undecided, since the lowest states are too close to rank with confidence.", "The gap depends on the order: in r²SCAN+rVV10 and on the same k-points, another state, with opposed spins and no net moment, has a gap that is 0.35 eV wider."]}, "run_times": {"this_property": ["r²SCAN+rVV10 single point with electric field gradients (8 atoms, 168 k-points, spin-polarised): 49 s on 16 vCPUs (Intel Xeon)."]}}